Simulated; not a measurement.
{"property": "capture of carriers at a defect's level", "host": "zinc-blende ZnSe", "formula": "ZnSe", "space_group": "F-43m", "defect": "a vacancy of Se", "symbol": "v_Se", "level": "(+2/+1)", "series": ["Capture at the levels of v_Se in zinc-blende ZnSe", "Capture at the (+2/+1) level of v_Se in zinc-blende ZnSe, alone and with a neighbouring defect", "Capture at the (+2/+1) level of defects on a site of Se in zinc-blende ZnSe", "Capture at the (+2/+1) level of a vacancy on an anion's site, in several hosts"], "method": "Every value is calculated by DFT, and not measured, in our plane-wave PAW DFT code. Each is under its method's name: the screened hybrid HSE06; DD-r²SCAN, which is r²SCAN with a share of 1/ε∞ = 0.156 of unscreened exact exchange; the middle-range hybrid HISS; or plain r²SCAN, whose gap is too narrow. The cell has 216 sites, on r²SCAN's lattice, with one mean-value k-point and smooth cutoffs centred on 300 eV (HSE06 and HISS) and 360 eV (DD-r²SCAN and r²SCAN). The defect's runs and the band edges take large frozen cores for Se. Each charge's start came from a search of many sites, shapes and spins in r²SCAN and HSE06, on an earlier build. HSE06 relaxed those starts. To find two states that a downhill path joins, one charge's structure is then given the other charge and relaxed. Each method relaxed both states at those spins, and followed each along the line through the minima, with closed shells kept unpolarised. Lower electronic states were searched for at both minima's structures, and not at the other points. The points take a looser SCF tolerance than the default, which moved a test's energy by under 0.2 meV. Where the carrier leaves its orbital on the defect, the difference of the two curves is extended as a straight line. Levels have Kumagai and Oba's correction (Phys. Rev. B 89, 195205), and count from that method's own band edges. The ions beyond the cell are added, as a second vibration that a point charge displaces, to the relaxation energies, Huang–Rhys factors, light, barriers and cross-sections. Cross-sections follow Alkauskas, Yan and Van de Walle (Phys. Rev. B 90, 075202), on each method's anharmonic curves. All take HSE06's electron–phonon coupling with the bands within 26 meV of the edge, uncorrected for the cell's charge, and a point charge's Sommerfeld factor at HSE06's harmonic mean mass. That analysis is by our own code. There is no spin–orbit coupling, dispersion term, vibrational entropy or narrowing of the gap by vibrations.", "lab_check": {"result": "This kind missed most of the marks that were set before it was compared with measurements. Only its levels passed. The figures are HSE06's, mostly for Si, Ge and GaN, and no gate oxide or silicon nitride was checked.", "levels": "Passed in HSE06 and DD-r²SCAN, and missed in the other two. 55 of 57 were found, and missed by 0.13 eV on average (10% of the gap), and by up to 0.67. DD-r²SCAN's missed by 0.13, HISS's by 0.18 and r²SCAN's by 0.28. Differences within a host missed by 0.14 eV, which is 90% of their mean size, though those over 0.2 eV had the right sign in 93% of pairs. The only three in oxides (Ga₂O₃ and ZnO) were all about 0.4 eV too shallow (34 to 71% of their depth). HSE06's gaps of GaN and AlN are 8% too narrow, and the other hybrids' 5 to 16% too wide. Oxides' gaps may be further off.", "relaxation_energies": "Missed. 20 were too large by 0.17 eV on average (53% of the measured mean), as an offset and not a factor, and the other hybrids' were larger still. In GaN about 0.07 eV of that comes from how the measured ones are defined. Changes within a host were good to 28%, and those over 0.1 eV had the right sign in 96% of pairs. Ten phonon energies were 37% too low, largely as they leave out the ions beyond the cell.", "light": "Missed. All 16 energies were too low, by 0.45 eV on average (17%; DD-r²SCAN's missed by 12% and HISS's by 11%) and by up to 1.3 in ZnO, though changes over 0.2 eV within a host all had the right sign. Ten widths in GaN were within 11% on average, but their order was unreliable.", "cross_sections": "Missed badly. 30 of 44 got a value. The 16 that release under three times their relaxation energy were off by a median factor of 10, and by up to 10⁵. The other 14 were off by a median factor of about 6,000, and by up to 10¹⁰ or more, nearly all too low, as were all 7 at attractive centres.", "barriers": "Missed. The cross-sections' own had a value for only 11, which missed by 0.02 eV on average, or as much as their size. Of the 16 classical barriers on the curves, 8 were under 0.1 eV, and the rest were 0.12 to 2.3 eV. So a high barrier or a small cross-section here doesn't show that the real capture is slow."}, "known_error": "A random sample, of 69 levels of 25 defects, was repeated in HSE06 in a cell about twice as large, at one k-point. In gaps over 2 eV the levels moved by 0.3% of the gap on average, the relaxation energies by 1.5% of their mean and the barriers by 5% of theirs. In narrower gaps those were 1.3%, 7% and 27%, the last mostly in a few cases. Cross-sections typically moved under twofold, but at worst by over 10⁵ (in Ge). By the later, fuller set of those repeats, about one in nine distances between the minima, and one in seven Huang–Rhys factors, moved by 10% or more. Searching 26 crossings in all coordinates changed their barriers by about 20% of their mean, and lowered 5 by over 0.1 eV. In a small cell, VASP's HSE06 repeated 172 sums of the two relaxation energies to 0.3% of their mean in the wider gaps, and to 0.5% in the narrower. In one more it ended in another electronic state, and was 55% higher. A barrier that rests on an extended curve is rough. Searching 61 defects again, with three times the random moves, found a lower state at 7 of their 183 stable charges (4%).", "definitions": "Q is the mass-weighted distance along the straight line from the higher charge's minimum (x = 0) to the lower's (x = 1). A charge's relaxation energy is its energy at the other's structure above its own minimum. Its phonon energy is from the cell's curvature along Q about that minimum, and its Huang–Rhys factor counts the phonons in its relaxation. A barrier on the curves is the least classical energy at which the two states meet, with the carrier at its band's edge. Tunnelling or a crossing off the line can make a real activation energy far lower, and a repulsive centre's field adds to it. Marcus's is (released − λ)²/4λ, for the mean relaxation energy λ, where the two are within twofold. A capture is inverted if it releases more than the final charge's relaxation energy. Light's energies are vertical ones, between the level and that band's edge. They're given where they lie in the gap and both charges keep the carrier on the defect, and don't show that it glows. A width is at half height, for a Gaussian. It takes one vibration along the line for all those in the cell, and so is narrower than they would give wherever soft and stiff ones both take part. A cross-section is for direct capture by many phonons alone, into one final structure, and is the coefficient over √(3kT/m), with the density-of-states mass. It leaves out capture through excited or hydrogen-like states, other vibrations, Auger capture and light, so a real one can be far larger. The carrier is taken to be in its band, though many oxides trap holes by themselves. A host's atom between the sites, with an empty site beside it, has sometimes just swung aside by about 1 Å, with its bonds whole. A small v is a vacancy.", "notes_with_values_in_HSE06_unless_they_name_another_method": ["Some of these results are doubtful; see the notes after them."], "band_gap_eV": {"HSE06": 2.42, "DD-r²SCAN": 2.81, "HISS": 2.86, "r²SCAN": 1.87}, "level_above_valence_band_eV": {"HSE06": 1.89, "DD-r²SCAN": 2.06, "HISS": 2.22, "r²SCAN": 1.51}, "distance_between_the_minima_u½Å": {"HSE06": 8.21, "DD-r²SCAN": 8.23, "HISS": 7.75, "r²SCAN": 8.21}, "longest_move_of_an_atom_Å": {"HSE06": 0.75, "DD-r²SCAN": 0.84, "HISS": 0.75, "r²SCAN": 0.83}, "part_of_each_relaxation_energy_from_ions_beyond_the_cell_eV": 0.06, "states": [{"charge": 2, "net_spin_μB": 0, "structure_in_HSE06": "A 4-fold site of Se is empty.", "relaxation_energy_eV": {"HSE06": 1.05, "DD-r²SCAN": 1.1, "HISS": 1.07, "r²SCAN": 1.02}, "phonon_energy_meV": {"HSE06": 11, "DD-r²SCAN": 11, "HISS": 11, "r²SCAN": 11}, "Huang_Rhys_factor": {"HSE06": 94.0, "DD-r²SCAN": 97.0, "HISS": 90.0, "r²SCAN": 91.0}}, {"charge": 1, "net_spin_μB": 1, "structure_in_HSE06": "A 4-fold site of Se is empty.", "relaxation_is_a_rough_one_from_an_extended_curve_in": "HSE06, DD-r²SCAN, HISS and r²SCAN", "relaxation_energy_eV": {"HSE06": 0.76, "DD-r²SCAN": 0.82, "HISS": 0.77, "r²SCAN": 0.77}, "phonon_energy_meV": {"HSE06": 11, "DD-r²SCAN": 11, "HISS": 11, "r²SCAN": 11}, "Huang_Rhys_factor": {"HSE06": 67.0, "DD-r²SCAN": 69.0, "HISS": 64.0, "r²SCAN": 69.0}}], "electron_capture": {"reaction": "v_Se(+2) + e⁻ → v_Se(+1)", "centre": "attractive", "energy_released_eV": {"HSE06": 0.53, "DD-r²SCAN": 0.75, "HISS": 0.64, "r²SCAN": 0.37}, "barrier_rests_on_an_extended_curve_in": "HSE06, DD-r²SCAN, HISS and r²SCAN", "barrier_on_the_curves_eV": {"HSE06": 0.02, "DD-r²SCAN": 0.0, "HISS": 0.01, "r²SCAN": 0.06}, "Marcus's_barrier_eV": {"HSE06": 0.04, "DD-r²SCAN": 0.01, "HISS": 0.02, "r²SCAN": 0.08}, "absorbed_light_that_frees_the_carrier_eV": {"HSE06": 1.58, "DD-r²SCAN": 1.85, "HISS": 1.71, "r²SCAN": 1.38}, "doubts_on_the_cross_section": "A value over 3.2e-13 cm² passes what s-wave scattering allows at 300 K, so it only shows that the capture is very fast.", "direct_multiphonon_cross_section_at_300_K_cm²": {"HSE06": 2.6e-12, "DD-r²SCAN": 7e-12, "HISS": 4.9e-12, "r²SCAN": 4.1e-13}, "its_range_among_the_hybrids_in_decades": 0.4, "in_HSE06": {"coupling_eV_per_u½Å": 0.055, "coupling_taken_at": "v_Se(+1)", "Sommerfeld_factor_at_300_K": 12.0, "coefficient_at_300_K_cm³_per_s": 8.5e-05, "cross_section_cm²": {"150 K": 3.5e-12, "450 K": 1.9e-12}, "its_activation_energy_near_300_K_eV": -0.02}}, "hole_capture": {"reaction": "v_Se(+1) + h⁺ → v_Se(+2)", "centre": "repulsive", "energy_released_eV": {"HSE06": 1.89, "DD-r²SCAN": 2.06, "HISS": 2.22, "r²SCAN": 1.51}, "barrier_rests_on_an_extended_curve_in": "DD-r²SCAN and HISS", "barrier_on_the_curves_eV": {"r²SCAN": 0.06}, "Marcus's_barrier_eV": {"HSE06": 0.27, "DD-r²SCAN": 0.32, "HISS": 0.46, "r²SCAN": 0.1}, "emitted_light_eV": {"HSE06": 0.84, "DD-r²SCAN": 0.96, "HISS": 1.15, "r²SCAN": 0.49}, "its_width_at_0_K_eV": {"HSE06": 0.28, "DD-r²SCAN": 0.28, "HISS": 0.29, "r²SCAN": 0.26}, "direct_multiphonon_cross_section_at_300_K_cm²": {"HSE06": 5e-20, "DD-r²SCAN": 7.6e-21, "HISS": 6.9e-22, "r²SCAN": 1e-18}, "its_range_among_the_hybrids_in_decades": 1.9, "in_HSE06": {"coupling_eV_per_u½Å": 0.005, "coupling_taken_at": "v_Se(+1)", "Sommerfeld_factor_at_300_K": 0.015, "coefficient_at_300_K_cm³_per_s": 6e-13, "cross_section_cm²": {"150 K": 1.3e-22, "450 K": 5e-19}, "its_activation_energy_near_300_K_eV": 0.17}}, "agreement_between_methods": {"the_level_lies": {"in the gap's upper half": "HSE06, DD-r²SCAN, HISS and r²SCAN"}, "the_lower_barrier_on_the_curves_is": {"the electron's": "HSE06, DD-r²SCAN and HISS", "neither, within 0.05 eV or both too high": "r²SCAN"}, "the_electron's_capture_is": {"not inverted": "HSE06, DD-r²SCAN, HISS and r²SCAN"}, "the_hole's_capture_is": {"inverted": "HSE06, DD-r²SCAN, HISS and r²SCAN"}, "range_of_λ_among_the_hybrids_as_percent_of_its_mean": 6}, "atoms_in_HSE06": {"orbital_that_takes_the_carrier": "By Löwdin's projections at x = 0.43 and one k-point, which can make like atoms differ, it has 26% on Zn1 (mostly p), 15% on Zn2 (mostly p), 14% on Zn3 (mostly p) and 13% on Zn4 (mostly p), and 6% on the half of the atoms that is furthest from the defect.", "bonds_and_near_distances_that_change_most_Å_from_+2_to_+1": ["Zn1–Zn2 4.996 → 4.072", "Zn1–Zn3 4.996 → 4.085", "Zn1–Zn4 4.998 → 4.138", "Zn1–Se1 2.371 → 2.466", "Zn1–Se2 2.371 → 2.465", "Zn1–Se5 2.370 → 2.461", "Zn2–Se4 2.371 → 2.407", "Zn3–Se3 2.371 → 2.405", "Zn5–Se6 2.430 → 2.459"], "shortest_distances_between_a_vacancy's_neighbours_Å": ["Zn–Zn 5.00 → 4.07 (4.01 in the perfect crystal)", "Zn–Zn 5.00 → 4.09 (4.01 in the perfect crystal)", "Zn–Zn 5.00 → 4.14 (4.01 in the perfect crystal)", "Zn–Zn 5.00 → 4.44 (4.01 in the perfect crystal)", "Zn–Zn 5.00 → 4.48 (4.01 in the perfect crystal)", "Zn–Zn 5.00 → 4.49 (4.01 in the perfect crystal)"], "columns": "atom | place at x = 0, in Å from the defect's middle | move to x = 1, in Å | moments at x = 0 and 1, in μB | Bader charges likewise", "nearest_atoms": ["Zn1 | -1.77 1.77 1.77 | 0.43 -0.44 -0.43 | 0.00 0.31 | 0.83 0.55", "Zn2 | 1.77 -1.77 1.77 | -0.22 0.22 -0.18 | 0.00 0.11 | 0.83 0.77", "Zn3 | -1.77 -1.77 -1.77 | 0.17 0.21 0.22 | 0.00 0.11 | 0.83 0.77", "Zn4 | 1.77 1.77 -1.77 | -0.19 -0.15 0.19 | 0.00 0.09 | 0.83 0.79", "Se1 | -2.85 2.85 -0.04 | 0.06 -0.06 0.04 | 0.00 0.04 | -0.84 -0.84", "Se2 | 0.04 2.85 2.85 | -0.03 -0.06 -0.06 | 0.00 0.04 | -0.84 -0.84", "Se3 | 0.04 -2.85 -2.85 | -0.02 0.04 0.04 | 0.00 0.01 | -0.84 -0.85", "Se4 | 2.85 -2.85 -0.04 | -0.04 0.04 0.02 | 0.00 0.01 | -0.84 -0.85", "Se5 | -2.86 -0.04 2.86 | 0.05 0.03 -0.05 | 0.00 0.04 | -0.84 -0.85", "Zn5 | -4.29 4.29 1.42 | 0.06 -0.06 -0.01 | 0.00 0.01 | 0.85 0.85", "Se6 | -5.68 5.68 -0.01 | 0.03 -0.03 0.01 | 0.00 0.00 | -0.84 -0.85"]}, "curves_in_HSE06": {"columns": "x | Q in u½Å | the cell's energy in eV above its own minimum, of v_Se(+2) | of v_Se(+1). Brackets mark a point that the curve leaves out, as one charge's electrons are changing their state there or before it, and a dash one that wasn't obtained.", "points": ["-1.58 | -13.00 | 2.287 | –", "-1.18 | -9.72 | 1.295 | (1.657)", "-0.78 | -6.44 | 0.571 | (1.082)", "-0.39 | -3.16 | 0.138 | (0.721)", "0.00 | 0.00 | 0.000 | (0.570)", "0.14 | 1.17 | 0.019 | (0.495)", "0.29 | 2.35 | 0.077 | 0.379", "0.43 | 3.52 | 0.175 | 0.260", "0.57 | 4.69 | 0.314 | 0.154", "0.71 | 5.87 | 0.495 | 0.072", "0.86 | 7.04 | 0.720 | 0.019", "1.00 | 8.21 | 0.989 | 0.000", "1.39 | 11.45 | 1.935 | 0.158", "1.76 | 14.47 | (2.962) | 0.604", "2.16 | 17.73 | (3.646) | (1.331)", "2.56 | 21.01 | – | (1.750)"]}, "host_crystal": {"primitive_cell_Å": ["2.8333 -2.8333 0.0000", "-2.8333 0.0000 -2.8333", "2.8333 2.8333 0.0000"], "supercell_matrix": [[-3, 0, 3], [-3, 0, -3], [-3, -6, -3]], "nearest_image_Å": 17, "means_over_directions_in_r²SCAN": {"optical_permittivity": 6.41, "static_permittivity": 9.46, "mean_longitudinal_optical_phonon_meV": 31}, "masses_of_one_band_and_valley_in_HSE06": {"electron": {"density_of_states": 0.13, "harmonic_mean": 0.13}, "hole": {"density_of_states": 0.92, "harmonic_mean": 0.28}}}, "notes_on_the_results": {"notes_with_values_in_HSE06_unless_they_name_another_method": ["v_Se(+1) is never the lowest charge (a negative U), by at least 0.48 eV: +2 and 0 are equal at 1.41 eV from the valence band's edge.", "In HSE06, DD-r²SCAN, HISS and r²SCAN an atom moves by over 0.6 Å, so one straight vibration describes the change only roughly."]}, "run_times": ["HSE06 relaxation and search for lower electronic states in our DFT code, 3 runs (215 atoms): 23 to 53 s each on one H100.", "HSE06 in our DFT code: both charges' relaxations, the points of both curves, and the searches for lower electronic states (215 atoms): 264 s on one H100.", "HSE06 relaxation of the perfect supercell, and band edges in the primitive cell, in our DFT code (216 atoms): 13 s on one H100.", "HSE06 electron–phonon couplings with the band edges in our DFT code (215 atoms): 120 s on one H100.", "DD-r²SCAN in our DFT code: both charges' relaxations, the points of both curves, and the searches for lower electronic states (215 atoms): 381 s on one H100.", "DD-r²SCAN relaxation of the perfect supercell, and band edges in the primitive cell, in our DFT code (216 atoms): 15 s on one H100.", "HISS in our DFT code: both charges' relaxations, the points of both curves, and the searches for lower electronic states (215 atoms): 284 s on one H100.", "HISS relaxation of the perfect supercell, and band edges in the primitive cell, in our DFT code (216 atoms): 26 s on one H100.", "r²SCAN in our DFT code: both charges' relaxations, the points of both curves, and the searches for lower electronic states (215 atoms): 3,616 s on 32 vCPUs (Intel Xeon).", "r²SCAN relaxation of the perfect supercell, and band edges in the primitive cell, in our DFT code (216 atoms): 143 s on 32 vCPUs (Intel Xeon)."]}